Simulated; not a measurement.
{"formula": "Cs2TlSbBr6", "space_group": "P2_1/c", "property": "spin–orbit splittings at the band edges", "method": {"name": "r²SCAN with spin–orbit coupling", "program": "dft", "known_error": "In our tests on 11 semiconductors with no atom heavier than tellurium, r²SCAN's split-off energies were typically 5% under the measured ones (in Carrier and Wei, arXiv:cond-mat/0403409), while its gaps are usually too narrow, and its spin splittings have had only one test against measurement (Sakano et al., arXiv:1205.3005)."}, "notes": ["The bands, and so the gap, were made self-consistent with spin–orbit coupling, with no atom moved.", "The crystal has an inversion, which with time reversal keeps every level twofold, so no band's spins are split.", "The remaining notes are on the crystal's structure and ground state.", "Without spin–orbit coupling, the gap in r²SCAN+rVV10 of a halide of Tl or Pb is typically about 10% too narrow.", "With spin–orbit coupling a gap in r²SCAN+rVV10 is usually too narrow, so it needn't be nearer the real one than the gap without."], "values": {"r²SCAN_gap_without_the_coupling_eV": 1.68, "r²SCAN_gap_with_the_coupling_eV": 1.2, "valence_top_at": "Γ", "conduction_bottom_at": "Γ", "valence_spin_splitting_meV": 0, "valence_spin_splitting_coefficient_α_eV_Å": 0, "conduction_spin_splitting_meV": 0, "conduction_spin_splitting_coefficient_α_eV_Å": 0}, "structure": {"cell": {"a": 7.82, "b": 8.517, "c": 14.138, "beta": 123.98}, "sites": [["Cs", "4e", 0.2823, 0.0735, 0.7528], ["Tl", "2a", 0, 0, 0], ["Sb", "2d", 0.5, 0, 0.5], ["Br", "4e", 0.2008, 0.0056, 0.2646], ["Br", "4e", 0.234, 0.6765, 0.0328], ["Br", "4e", 0.3557, 0.2167, 0.0319]], "relaxed_in": "r²SCAN+rVV10", "starting_structure": "a calculated one from the Alexandria database"}, "ground_state": {"method": "r²SCAN+rVV10", "program": "dft", "energy_above_hull_meV_per_atom": 25, "magnetic_order": "none"}, "notes_on_the_results": {"notes": ["Without the coupling, the conduction edge at Γ has three levels within 187 meV. With it, the second pair of levels there lies 558 meV higher than the first, and the third 683 meV higher. The closest fit to one threefold level has a split-off energy of 606 meV. That doesn't count as a value, since without the coupling another level lies only 176 meV beyond them, and may be among those pairs.", "Without the coupling, the valence edge isn't a threefold level that lies clear of the other bands, so it gets no split-off energy."]}, "run_times": {"this_property": ["r²SCAN single point (20 atoms, 12 k-points): 8 s on 4 vCPUs (AMD EPYC).", "r²SCAN single point (20 atoms, 60 k-points): 8 s on 16 vCPUs (AMD EPYC).", "r²SCAN single point with band energies, 2 runs (20 atoms, 12 k-points): 6 s (bands at 12 k-points) and 41 s (bands at 55 k-points) on 16 vCPUs.", "r²SCAN+SOC single point with band energies (20 atoms, 12 k-points, with a search for the band edges over many further k-points): 33 s on 16 vCPUs (Intel Xeon).", "Together these used 24 vCPU-minutes."]}}